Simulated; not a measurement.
{"series": "on α-cristobalite SiO₂(101) with 4.9 single silanols per nm²: first Sn(NMe₂)₄ binds at O–H and loses NMe₂ as HNMe₂; and in this step HY replaces the grafted group's NMe₂ with Y, releasing HNMe₂", "what_changes": "the molecule HY", "about": "These values are gathered from the members' own records, and the series may have further members that aren't given here. A pair of members is compared in the methods that have both. The methods disagree on it if two put it in opposite orders, each by more than any stated margin, and it's otherwise too close to tell if one is within that margin. Signs are counted likewise. A percentage is null where the mean size is within the margin. Agreement between methods doesn't show that they're right.", "quantities": [{"quantity": "the barrier from the lowest earlier minimum on the surface to the saddle, in eV", "methods_and_checks": ["Plane-wave PAW DFT on slabs in the DFT code, with no zero-point terms. A learned potential proposed the structures, r²SCAN+rVV10 converged them, and any other method is a single point on those. This sort of step missed our check against measurements. Against 4 measured apparent activation energies, of silanes with silica's OH and of water with Al–CH₃, with zero-point terms added, r²SCAN+rVV10 was off by 0.27 eV on average (31% of their mean size), and too low in 2. On the same structures the error was 0.26 eV (30%) in HSE06-D3(BJ), 0.28 eV (33%) in rev-vdW-DF2, 0.48 eV (56%) in RPBE. Of 5 differences over 0.3 eV between those cases, r²SCAN+rVV10 had the right sign in 3, and was off by 0.45 eV (55%) on average. One reference was measured in supercritical CO₂, and one is our slope through two measured rates. No barrier of a metal precursor, or on a nitride, was checked. As a rough test of energies, one molecule's ligand exchanges in r²SCAN+rVV10 released this share of a whole cycle's measured heat, which includes the film's condensation: 72% for Al₂O₃. RPBE has no dispersion term, so can put a state that dispersion binds, as it does a large adsorbed molecule, far too high. The methods' agreement is therefore also counted without it. A value “on a cluster” is a hybrid's on the slab, corrected to the named method on a cluster that is cut from it, and so isn't independent of that hybrid's."], "members": [{"member": "H₂O", "note": "Its own record lists a doubt.", "r²SCAN+rVV10": 0.17, "CCSD(T) on a cluster": 0.4, "HSE06-D3(BJ)": 0.32, "rev-vdW-DF2": 0.22, "RPBE": 0.48, "ωB97M-V": 0.35}, {"member": "NH₃", "r²SCAN+rVV10": 0.36, "CCSD(T) on a cluster": 0.54, "HSE06-D3(BJ)": 0.53, "rev-vdW-DF2": 0.45, "RPBE": 0.8, "ωB97M-V": 0.52}], "agreement": {"margin": 0.03, "all methods but CCSD(T) on a cluster and RPBE": {"on_each_member's_sign": {"agree": 2, "disagree": 0}, "on_each_pair's_order": {"agree": 1, "disagree": 0}}, "all methods": {"on_each_member's_sign": {"agree": 2, "disagree": 0}, "on_each_pair's_order": {"agree": 1, "disagree": 0}}, "HSE06-D3(BJ) against r²SCAN+rVV10": {"on_each_member's_sign": {"agree": 2, "disagree": 0}, "on_each_pair's_order": {"agree": 1, "disagree": 0}, "mean_difference": 0.16, "mean_absolute_difference_as_percent_of_the_mean_size": 60.4, "mean_absolute_difference_in_changes_between_members_as_percent_of_their_mean_size": 10.5}, "rev-vdW-DF2 against r²SCAN+rVV10": {"on_each_member's_sign": {"agree": 2, "disagree": 0}, "on_each_pair's_order": {"agree": 1, "disagree": 0}, "mean_difference": 0.07, "mean_absolute_difference_as_percent_of_the_mean_size": 26.4, "mean_absolute_difference_in_changes_between_members_as_percent_of_their_mean_size": 21.1}, "ωB97M-V against r²SCAN+rVV10": {"on_each_member's_sign": {"agree": 2, "disagree": 0}, "on_each_pair's_order": {"agree": 1, "disagree": 0}, "mean_difference": 0.17, "mean_absolute_difference_as_percent_of_the_mean_size": 64.2, "mean_absolute_difference_in_changes_between_members_as_percent_of_their_mean_size": 10.5}, "CCSD(T) on a cluster against r²SCAN+rVV10": {"on_each_member's_sign": {"agree": 2, "disagree": 0}, "on_each_pair's_order": {"agree": 1, "disagree": 0}, "mean_difference": 0.205, "mean_absolute_difference_as_percent_of_the_mean_size": 77.4, "mean_absolute_difference_in_changes_between_members_as_percent_of_their_mean_size": 26.3}, "RPBE against r²SCAN+rVV10": {"on_each_member's_sign": {"agree": 2, "disagree": 0}, "on_each_pair's_order": {"agree": 1, "disagree": 0}, "mean_difference": 0.375, "mean_absolute_difference_as_percent_of_the_mean_size": 141.5, "mean_absolute_difference_in_changes_between_members_as_percent_of_their_mean_size": 68.4}}}, {"quantity": "the largest rise on the whole way from the reactants to the products, any desorption included, in eV", "methods_and_checks": ["Plane-wave PAW DFT on slabs in the DFT code, with no zero-point terms. A learned potential proposed the structures, r²SCAN+rVV10 converged them, and any other method is a single point on those. This sort of step missed our check against measurements. Against 4 measured apparent activation energies, of silanes with silica's OH and of water with Al–CH₃, with zero-point terms added, r²SCAN+rVV10 was off by 0.27 eV on average (31% of their mean size), and too low in 2. On the same structures the error was 0.26 eV (30%) in HSE06-D3(BJ), 0.28 eV (33%) in rev-vdW-DF2, 0.48 eV (56%) in RPBE. Of 5 differences over 0.3 eV between those cases, r²SCAN+rVV10 had the right sign in 3, and was off by 0.45 eV (55%) on average. One reference was measured in supercritical CO₂, and one is our slope through two measured rates. No barrier of a metal precursor, or on a nitride, was checked. As a rough test of energies, one molecule's ligand exchanges in r²SCAN+rVV10 released this share of a whole cycle's measured heat, which includes the film's condensation: 72% for Al₂O₃. RPBE has no dispersion term, so can put a state that dispersion binds, as it does a large adsorbed molecule, far too high. The methods' agreement is therefore also counted without it. A value “on a cluster” is a hybrid's on the slab, corrected to the named method on a cluster that is cut from it, and so isn't independent of that hybrid's."], "members": [{"member": "H₂O", "note": "Its own record lists a doubt.", "r²SCAN+rVV10": 0.8, "CCSD(T) on a cluster": 0.74, "HSE06-D3(BJ)": 0.68, "rev-vdW-DF2": 0.68, "RPBE": 0.48, "ωB97M-V": 0.68}, {"member": "NH₃", "r²SCAN+rVV10": 0.93, "CCSD(T) on a cluster": 0.87, "HSE06-D3(BJ)": 0.75, "rev-vdW-DF2": 0.78, "RPBE": 0.8, "ωB97M-V": 0.87}], "agreement": {"margin": 0.03, "all methods but CCSD(T) on a cluster and RPBE": {"on_each_member's_sign": {"agree": 2, "disagree": 0}, "on_each_pair's_order": {"agree": 1, "disagree": 0}}, "all methods": {"on_each_member's_sign": {"agree": 2, "disagree": 0}, "on_each_pair's_order": {"agree": 1, "disagree": 0}}, "HSE06-D3(BJ) against r²SCAN+rVV10": {"on_each_member's_sign": {"agree": 2, "disagree": 0}, "on_each_pair's_order": {"agree": 1, "disagree": 0}, "mean_difference": -0.15, "mean_absolute_difference_as_percent_of_the_mean_size": 17.3, "mean_absolute_difference_in_changes_between_members_as_percent_of_their_mean_size": 46.2}, "rev-vdW-DF2 against r²SCAN+rVV10": {"on_each_member's_sign": {"agree": 2, "disagree": 0}, "on_each_pair's_order": {"agree": 1, "disagree": 0}, "mean_difference": -0.135, "mean_absolute_difference_as_percent_of_the_mean_size": 15.6, "mean_absolute_difference_in_changes_between_members_as_percent_of_their_mean_size": 23.1}, "ωB97M-V against r²SCAN+rVV10": {"on_each_member's_sign": {"agree": 2, "disagree": 0}, "on_each_pair's_order": {"agree": 1, "disagree": 0}, "mean_difference": -0.09, "mean_absolute_difference_as_percent_of_the_mean_size": 10.4, "mean_absolute_difference_in_changes_between_members_as_percent_of_their_mean_size": 46.2}, "CCSD(T) on a cluster against r²SCAN+rVV10": {"on_each_member's_sign": {"agree": 2, "disagree": 0}, "on_each_pair's_order": {"agree": 1, "disagree": 0}, "mean_difference": -0.06, "mean_absolute_difference_as_percent_of_the_mean_size": 6.9, "mean_absolute_difference_in_changes_between_members_as_percent_of_their_mean_size": 0.0}, "RPBE against r²SCAN+rVV10": {"on_each_member's_sign": {"agree": 2, "disagree": 0}, "on_each_pair's_order": {"agree": 1, "disagree": 0}, "mean_difference": -0.225, "mean_absolute_difference_as_percent_of_the_mean_size": 26.0, "mean_absolute_difference_in_changes_between_members_as_percent_of_their_mean_size": 146.2}}}, {"quantity": "the saddle's energy from the gas, in eV", "methods_and_checks": ["Plane-wave PAW DFT on slabs in the DFT code, with no zero-point terms. A learned potential proposed the structures, r²SCAN+rVV10 converged them, and any other method is a single point on those. This sort of step missed our check against measurements. Against 4 measured apparent activation energies, of silanes with silica's OH and of water with Al–CH₃, with zero-point terms added, r²SCAN+rVV10 was off by 0.27 eV on average (31% of their mean size), and too low in 2. On the same structures the error was 0.26 eV (30%) in HSE06-D3(BJ), 0.28 eV (33%) in rev-vdW-DF2, 0.48 eV (56%) in RPBE. Of 5 differences over 0.3 eV between those cases, r²SCAN+rVV10 had the right sign in 3, and was off by 0.45 eV (55%) on average. One reference was measured in supercritical CO₂, and one is our slope through two measured rates. No barrier of a metal precursor, or on a nitride, was checked. As a rough test of energies, one molecule's ligand exchanges in r²SCAN+rVV10 released this share of a whole cycle's measured heat, which includes the film's condensation: 72% for Al₂O₃. RPBE has no dispersion term, so can put a state that dispersion binds, as it does a large adsorbed molecule, far too high. The methods' agreement is therefore also counted without it. A value “on a cluster” is a hybrid's on the slab, corrected to the named method on a cluster that is cut from it, and so isn't independent of that hybrid's."], "members": [{"member": "H₂O", "note": "Its own record lists a doubt.", "r²SCAN+rVV10": -0.62, "CCSD(T) on a cluster": -0.32, "HSE06-D3(BJ)": -0.41, "rev-vdW-DF2": -0.49, "RPBE": 0.14, "ωB97M-V": -0.37}, {"member": "NH₃", "r²SCAN+rVV10": -0.39, "CCSD(T) on a cluster": -0.15, "HSE06-D3(BJ)": -0.2, "rev-vdW-DF2": -0.27, "RPBE": 0.46, "ωB97M-V": -0.16}], "agreement": {"margin": 0.03, "all methods but CCSD(T) on a cluster and RPBE": {"on_each_member's_sign": {"agree": 2, "disagree": 0}, "on_each_pair's_order": {"agree": 1, "disagree": 0}}, "all methods": {"on_each_member's_sign": {"agree": 0, "disagree": 2}, "on_each_pair's_order": {"agree": 1, "disagree": 0}}, "HSE06-D3(BJ) against r²SCAN+rVV10": {"on_each_member's_sign": {"agree": 2, "disagree": 0}, "on_each_pair's_order": {"agree": 1, "disagree": 0}, "mean_difference": 0.2, "mean_absolute_difference_as_percent_of_the_mean_size": 39.6, "mean_absolute_difference_in_changes_between_members_as_percent_of_their_mean_size": 8.7}, "rev-vdW-DF2 against r²SCAN+rVV10": {"on_each_member's_sign": {"agree": 2, "disagree": 0}, "on_each_pair's_order": {"agree": 1, "disagree": 0}, "mean_difference": 0.125, "mean_absolute_difference_as_percent_of_the_mean_size": 24.8, "mean_absolute_difference_in_changes_between_members_as_percent_of_their_mean_size": 4.3}, "ωB97M-V against r²SCAN+rVV10": {"on_each_member's_sign": {"agree": 2, "disagree": 0}, "on_each_pair's_order": {"agree": 1, "disagree": 0}, "mean_difference": 0.24, "mean_absolute_difference_as_percent_of_the_mean_size": 47.5, "mean_absolute_difference_in_changes_between_members_as_percent_of_their_mean_size": 8.7}, "CCSD(T) on a cluster against r²SCAN+rVV10": {"on_each_member's_sign": {"agree": 2, "disagree": 0}, "on_each_pair's_order": {"agree": 1, "disagree": 0}, "mean_difference": 0.27, "mean_absolute_difference_as_percent_of_the_mean_size": 53.5, "mean_absolute_difference_in_changes_between_members_as_percent_of_their_mean_size": 26.1}, "RPBE against r²SCAN+rVV10": {"on_each_member's_sign": {"agree": 0, "disagree": 2}, "on_each_pair's_order": {"agree": 1, "disagree": 0}, "mean_difference": 0.805, "mean_absolute_difference_as_percent_of_the_mean_size": 159.4, "mean_absolute_difference_in_changes_between_members_as_percent_of_their_mean_size": 39.1}}}, {"quantity": "the adsorption energy, in eV", "methods_and_checks": ["Plane-wave PAW DFT on slabs in the DFT code, with no zero-point terms. A learned potential proposed the structures, r²SCAN+rVV10 converged them, and any other method is a single point on those. This sort of step missed our check against measurements. Against 4 measured apparent activation energies, of silanes with silica's OH and of water with Al–CH₃, with zero-point terms added, r²SCAN+rVV10 was off by 0.27 eV on average (31% of their mean size), and too low in 2. On the same structures the error was 0.26 eV (30%) in HSE06-D3(BJ), 0.28 eV (33%) in rev-vdW-DF2, 0.48 eV (56%) in RPBE. Of 5 differences over 0.3 eV between those cases, r²SCAN+rVV10 had the right sign in 3, and was off by 0.45 eV (55%) on average. One reference was measured in supercritical CO₂, and one is our slope through two measured rates. No barrier of a metal precursor, or on a nitride, was checked. As a rough test of energies, one molecule's ligand exchanges in r²SCAN+rVV10 released this share of a whole cycle's measured heat, which includes the film's condensation: 72% for Al₂O₃. RPBE has no dispersion term, so can put a state that dispersion binds, as it does a large adsorbed molecule, far too high. The methods' agreement is therefore also counted without it. A value “on a cluster” is a hybrid's on the slab, corrected to the named method on a cluster that is cut from it, and so isn't independent of that hybrid's."], "members": [{"member": "H₂O", "note": "Its own record lists a doubt.", "r²SCAN+rVV10": -0.78, "CCSD(T) on a cluster": -0.73, "HSE06-D3(BJ)": -0.73, "rev-vdW-DF2": -0.72, "RPBE": -0.34, "ωB97M-V": -0.72}, {"member": "NH₃", "r²SCAN+rVV10": -0.75, "CCSD(T) on a cluster": -0.68, "HSE06-D3(BJ)": -0.74, "rev-vdW-DF2": -0.71, "RPBE": -0.35, "ωB97M-V": -0.68}], "agreement": {"margin": 0.03, "all methods but CCSD(T) on a cluster and RPBE": {"on_each_member's_sign": {"agree": 2, "disagree": 0}, "on_each_pair's_order": {"agree": 0, "disagree": 0, "too_close_to_tell": 1}}, "all methods": {"on_each_member's_sign": {"agree": 2, "disagree": 0}, "on_each_pair's_order": {"agree": 0, "disagree": 0, "too_close_to_tell": 1}}, "HSE06-D3(BJ) against r²SCAN+rVV10": {"on_each_member's_sign": {"agree": 2, "disagree": 0}, "on_each_pair's_order": {"agree": 0, "disagree": 0, "too_close_to_tell": 1}, "mean_difference": 0.03, "mean_absolute_difference_as_percent_of_the_mean_size": 3.9, "mean_absolute_difference_in_changes_between_members_as_percent_of_their_mean_size": 133.3}, "rev-vdW-DF2 against r²SCAN+rVV10": {"on_each_member's_sign": {"agree": 2, "disagree": 0}, "on_each_pair's_order": {"agree": 0, "disagree": 0, "too_close_to_tell": 1}, "mean_difference": 0.05, "mean_absolute_difference_as_percent_of_the_mean_size": 6.5, "mean_absolute_difference_in_changes_between_members_as_percent_of_their_mean_size": 66.7}, "ωB97M-V against r²SCAN+rVV10": {"on_each_member's_sign": {"agree": 2, "disagree": 0}, "on_each_pair's_order": {"agree": 0, "disagree": 0, "too_close_to_tell": 1}, "mean_difference": 0.065, "mean_absolute_difference_as_percent_of_the_mean_size": 8.5, "mean_absolute_difference_in_changes_between_members_as_percent_of_their_mean_size": 33.3}, "CCSD(T) on a cluster against r²SCAN+rVV10": {"on_each_member's_sign": {"agree": 2, "disagree": 0}, "on_each_pair's_order": {"agree": 0, "disagree": 0, "too_close_to_tell": 1}, "mean_difference": 0.06, "mean_absolute_difference_as_percent_of_the_mean_size": 7.8, "mean_absolute_difference_in_changes_between_members_as_percent_of_their_mean_size": 66.7}, "RPBE against r²SCAN+rVV10": {"on_each_member's_sign": {"agree": 2, "disagree": 0}, "on_each_pair's_order": {"agree": 0, "disagree": 0, "too_close_to_tell": 1}, "mean_difference": 0.42, "mean_absolute_difference_as_percent_of_the_mean_size": 54.9, "mean_absolute_difference_in_changes_between_members_as_percent_of_their_mean_size": 133.3}}}, {"quantity": "the reaction energy, in eV", "methods_and_checks": ["Plane-wave PAW DFT on slabs in the DFT code, with no zero-point terms. A learned potential proposed the structures, r²SCAN+rVV10 converged them, and any other method is a single point on those. This sort of step missed our check against measurements. Against 4 measured apparent activation energies, of silanes with silica's OH and of water with Al–CH₃, with zero-point terms added, r²SCAN+rVV10 was off by 0.27 eV on average (31% of their mean size), and too low in 2. On the same structures the error was 0.26 eV (30%) in HSE06-D3(BJ), 0.28 eV (33%) in rev-vdW-DF2, 0.48 eV (56%) in RPBE. Of 5 differences over 0.3 eV between those cases, r²SCAN+rVV10 had the right sign in 3, and was off by 0.45 eV (55%) on average. One reference was measured in supercritical CO₂, and one is our slope through two measured rates. No barrier of a metal precursor, or on a nitride, was checked. As a rough test of energies, one molecule's ligand exchanges in r²SCAN+rVV10 released this share of a whole cycle's measured heat, which includes the film's condensation: 72% for Al₂O₃. RPBE has no dispersion term, so can put a state that dispersion binds, as it does a large adsorbed molecule, far too high. The methods' agreement is therefore also counted without it. A value “on a cluster” is a hybrid's on the slab, corrected to the named method on a cluster that is cut from it, and so isn't independent of that hybrid's."], "members": [{"member": "H₂O", "note": "Its own record lists a doubt.", "r²SCAN+rVV10": -0.32, "HSE06-D3(BJ)": -0.24, "rev-vdW-DF2": -0.25, "RPBE": -0.59, "ωB97M-V": -0.29}, {"member": "NH₃", "r²SCAN+rVV10": -0.07, "HSE06-D3(BJ)": -0.07, "rev-vdW-DF2": -0.04, "RPBE": -0.33, "ωB97M-V": -0.08}], "agreement": {"margin": 0.03, "all methods but RPBE": {"on_each_member's_sign": {"agree": 2, "disagree": 0}, "on_each_pair's_order": {"agree": 1, "disagree": 0}}, "all methods": {"on_each_member's_sign": {"agree": 2, "disagree": 0}, "on_each_pair's_order": {"agree": 1, "disagree": 0}}, "HSE06-D3(BJ) against r²SCAN+rVV10": {"on_each_member's_sign": {"agree": 2, "disagree": 0}, "on_each_pair's_order": {"agree": 1, "disagree": 0}, "mean_difference": 0.04, "mean_absolute_difference_as_percent_of_the_mean_size": 20.5, "mean_absolute_difference_in_changes_between_members_as_percent_of_their_mean_size": 32.0}, "rev-vdW-DF2 against r²SCAN+rVV10": {"on_each_member's_sign": {"agree": 2, "disagree": 0}, "on_each_pair's_order": {"agree": 1, "disagree": 0}, "mean_difference": 0.05, "mean_absolute_difference_as_percent_of_the_mean_size": 25.6, "mean_absolute_difference_in_changes_between_members_as_percent_of_their_mean_size": 16.0}, "ωB97M-V against r²SCAN+rVV10": {"on_each_member's_sign": {"agree": 2, "disagree": 0}, "on_each_pair's_order": {"agree": 1, "disagree": 0}, "mean_difference": 0.01, "mean_absolute_difference_as_percent_of_the_mean_size": 10.3, "mean_absolute_difference_in_changes_between_members_as_percent_of_their_mean_size": 16.0}, "RPBE against r²SCAN+rVV10": {"on_each_member's_sign": {"agree": 2, "disagree": 0}, "on_each_pair's_order": {"agree": 1, "disagree": 0}, "mean_difference": -0.265, "mean_absolute_difference_as_percent_of_the_mean_size": 135.9, "mean_absolute_difference_in_changes_between_members_as_percent_of_their_mean_size": 4.0}}}]}